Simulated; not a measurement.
{"formula": "Tl4Dy3BiS8", "space_group": "R-3m", "property": "relaxed structure and formation energy", "method": {"name": "r²SCAN+rVV10", "program": "Our DFT code, and our DFT code for spin–orbit coupling"}, "notes": ["A learned potential took the relaxation's first steps, and DFT finished it. No distortion of lower symmetry was looked for, except any that an order of spins or orbitals brings, so the crystal may be unstable against one.", "The values with spin–orbit coupling rest on a further run, with no atom moved. All the others leave it out. In our tests on four compounds of Pb, formation energies lay 0.12 eV per atom below measured enthalpies on average without the coupling, and 0.03 below with it.", "The hull is built from a list of measured and predicted phases of these elements, in the same method. Most of those were relaxed by a learned potential and then loosely by DFT, which in a few left the potential's cell as it was.", "A label such as Tl1 counts that element's sites, in the structure's order.", "Our list of phases has no other structure of this formula, so none was compared.", "Dy is calculated as trivalent, with its 4f electrons held in the core, so their moment and levels are left out. Its PAW file is pslibrary's, regenerated with an added f projector that was set by agreement with VASP.", "Without spin–orbit coupling, the gap in r²SCAN+rVV10 of a compound of Pb, Bi or Po can be far wider than the real one, as it is in PbTe and Bi₂Te₃.", "With spin–orbit coupling a gap in r²SCAN+rVV10 is usually too narrow, so it needn't be nearer the real one than the gap without."], "caution": "Some of these results are doubtful; see the notes after them.", "structure": {"cell": {"a": 8.03, "c": 22.299}, "sites": [["Tl", "3a", 0, 0, 0], ["Tl", "9e", 0.5, 0, 0], ["Dy", "9d", 0.5, 0, 0.5], ["Bi", "3b", 0, 0, 0.5], ["S", "6c", 0, 0, 0.2331], ["S", "18h", 0.163, 0.837, 0.0989]], "relaxed_in": "r²SCAN+rVV10", "before_relaxation": {"source": "a calculated one from the Alexandria database", "space_group": "R-3m", "cell": {"a": 8.128, "c": 22.5}, "sites": [["Tl", "3a", 0, 0, 0], ["Tl", "9e", 0.5, 0, 0], ["Dy", "9d", 0.5, 0, 0.5], ["Bi", "3b", 0, 0, 0.5], ["S", "6c", 0, 0, 0.2323], ["S", "18h", 0.1629, 0.8371, 0.0996]]}}, "values": {"formation_energy_eV_per_atom": -1.425, "energy_above_hull_meV_per_atom": 1, "band_gap_eV": 1.23, "density_g_per_cm3": 7.08, "volume_Å3_per_atom": 25.94, "magnetic_order_without_4f_moments": "none", "formation_energy_with_spin_orbit_eV_per_atom": -1.365, "band_gap_with_spin_orbit_eV": 0.56, "dimensions_of_bonding": 3, "is_polar": false, "nearest_neighbours_Å": {"Dy–S": 2.75, "Bi–S": 2.81, "Tl–S": 3.16}, "neighbours": {"Tl1": "6 S at 3.16 Å [TlS₆ octahedron, angles 77 to 103°]", "Tl2": "6 S at 3.22 Å [TlS₆ octahedron, angles 77 to 103°]", "Dy": "6 S at 2.75 Å [DyS₆ octahedron, angles 86 to 94°]", "Bi": "6 S at 2.81 Å [BiS₆ octahedron, angles 86 to 94°]", "S1": "3 Dy at 2.75 Å and 3 Tl at 3.22 Å", "S2": "2 Dy at 2.75 Å, 1 Bi at 2.81 Å and 3 Tl (1 at 3.16 and 2 at 3.22 Å)"}, "lowest_mixture_of_other_formulas": [{"formula": "TlDyS2", "space_group": "R-3m", "share_of_atoms": 0.75, "formation_energy_eV_per_atom": -1.734, "structure_is_from": "the Materials Project"}, {"formula": "TlBiS2", "space_group": "R-3m", "share_of_atoms": 0.25, "formation_energy_eV_per_atom": -0.502, "structure_is_from": "the Materials Project"}], "energy_above_that_mixture_meV_per_atom": 1}, "notes_on_the_results": {"notes": ["Through its 6 S, Tl1 shares edges with 6 Tl and 6 Dy, and corners with 6 Bi. Through its 6 S, Tl2 shares edges with 6 Tl, 4 Dy and 2 Bi, and corners with 6 Dy. Through its 6 S, Dy shares edges with 6 Tl, 4 Dy and 2 Bi, and corners with 6 Tl. Through its 6 S, Bi shares edges with 6 Tl and 6 Dy, and corners with 6 Tl.", "The formation energy is relative to hcp Tl, hcp Dy (with weak ferromagnetic 5d moments in r²SCAN+rVV10; another order or stacking of that metal may lie slightly lower), rhombohedral Bi and orthorhombic S₈.", "Formation energies here have false steps from one lanthanide to the next. The energy above the hull mostly cancels these steps. These calculations overstate the lanthanides' contraction. In our r²SCAN tests against measured cells, insulators' volumes were typically 2% too large with Pr or Nd and 1 to 2% too small with Dy to Tm, against 0.5% too large with Y, La or Lu.", "No moments survive from a start with parallel spins.", "Whether the band gap is direct is left open, since the calculated cell is nearly 4 copies of a smaller one, whose bands it folds together.", "The earlier builds can't add it with PAW files that hold 4f electrons in the core. The two runs' gaps are 0.55 eV with the coupling and 1.21 eV without it, and the gap that is given adds that change to the ground state's own."], "on_the_method": {"known_error": "On compounds with a large volume per atom in our tests, it missed measured formation enthalpies by 0.06 eV per atom and volumes by 1.7% on average. Its competing phases and elements may have used any of our builds. Put on one zero, their energies agreed within 0.13 meV per atom in nine of ten, but about one magnetic run in fifty ended in another state."}}, "run_times": {"relaxation_and_ground_state": ["The learned potential PET-OMat, first guess at the structure, which DFT may not use (16 atoms): 9 s on 4 vCPUs (AMD EPYC).", "Our DFT code, r²SCAN+rVV10 single point (16 atoms, 25 k-points, spin-polarised): 29 s on 4 vCPUs (Intel Xeon).", "Our DFT code, r²SCAN+rVV10 relaxation, 2 runs (16 atoms): 11 s (100 k-points, 2 steps) and 15 s (25 k-points, 5 steps) on 16 vCPUs (Intel Xeon).", "Our DFT code, r²SCAN+rVV10 single point with band energies (16 atoms, 25 k-points, bands at 35 k-points): 8 s on 16 vCPUs (Intel Xeon).", "Our DFT code, r²SCAN+rVV10 single point with band energies (16 atoms, 25 k-points, bands at 13 k-points): 25 s on 4 vCPUs (Intel Xeon).", "Our DFT code, r²SCAN+rVV10 single point with band energies (16 atoms, 16 k-points, bands at 9 k-points): 28 s on 4 vCPUs (Intel Xeon).", "Our DFT code, r²SCAN+rVV10+SOC single point with band energies (16 atoms, 16 k-points, bands at 9 k-points, with a search for the band edges over many further k-points): 2.3 min on 4 vCPUs (Intel Xeon).", "Together these used 24 vCPU-minutes."]}}